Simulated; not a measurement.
{"material": "amorphous SiO₂/largely crystalline HfO₂ with an oxide layer of 50% Bi and 50% Zr", "family": "dipole layers between amorphous silica and largely crystalline hafnia", "design": {"dopant": "Bi", "codopant": "Zr", "share": 50}, "added_cations_1e14_per_cm2": {"Bi": 3.63, "Zr": 3.63}, "method": "Learned potentials made this structure. NEP89 quenched the two films, and PET-MAD relaxed them, and then, with every mass set to 25 u, melted the middle of the stack at 5000 K, held it at 3200 K for 4.5 ps, cooled it to 1400 K in 9 ps and then to 100 K, and relaxed it. r²SCAN at 500 eV (PAW, Γ point, dipole correction) then relaxed it for up to 12 steps, towards 0.12 eV/Å. Atoms tagged 0 stayed where the potentials put them, and those tagged 2 moved as one body. The undoped stacks' and crystalline oxides' values were calculated beforehand in the DFT code, with the same PAW files. A threshold shift is the vacuum step of a blank, which is the same stack with a layer of HfO₂, less this stack's.", "check_against_measurements": "This method missed its check: for six elements, differences between mean shifts were 0.32 V off, where 0.25 was allowed and predicting no change gives 0.44. That supports a large change's direction, and not its size. The other quantities are unchecked. No measured shift was compared for Bi. No measured shift was compared for Zr.", "limits": "There is no silicon channel, gate metal or fixed charge, and the layer was put at the interface by hand. The potentials have no explicit long-range electrostatics. PET-MAD's energies favour large dipoles more than r²SCAN's do, so it probably exaggerates differences between layers. The slab's free faces can set its gap. The melt's height is fixed by an assumed volume for each oxide, which the added thickness mostly repeats.", "note": "This is one small glass. Its step scatters from glass to glass by 0.6 to 1.2 V, depending on the layer, so only the mean of many is a prediction. A state's shares are as the DFT code divides it among the atoms, and another division would give other shares.", "zero_of_the_shifts": "The blank only adds HfO₂ to HfO₂, which should shift nothing, yet its vacuum step lies 0.26 ± 0.05 V from that of the stack with no layer, for an unknown cause. So the zero of these shifts is unsure by about that much, and those from the blank were mostly more negative than the measured ones.", "threshold_shift_of_all_cells_V": {"mean": -0.333, "standard_error": 0.068, "cells": 127, "mean_from_the_stack_with_no_layer": -0.069}, "r2SCAN": {"vacuum_step_hafnia_less_silica_eV": -1.13, "slab_gap_eV": 3.513, "highest_filled_state_shares": {"Si": 0.0, "O": 0.95, "Hf": 0.05, "Bi": 0.0, "Zr": 0.0}, "lowest_empty_state_shares": {"Si": 0.01, "O": 0.41, "Hf": 0.01, "Bi": 0.52, "Zr": 0.05}, "threshold_shift_V": -0.711, "largest_force_left_eV_per_angstrom": 0.109, "dopants": {"Bi": {"effective_coordination_number": 3.51, "oxygen_bond_angstrom": 2.212, "share_of_its_oxygens_on_Si": 0.15, "share_of_its_oxygens_on_Hf": 0.46}, "Zr": {"effective_coordination_number": 5.24, "oxygen_bond_angstrom": 2.083, "share_of_its_oxygens_on_Si": 0.28, "share_of_its_oxygens_on_Hf": 0.44}}, "Si_O_Si_bridges": 45, "oxygens_on_one_Si": 6, "O_O_bonds": 0}, "structure_from_the_learned_potentials": {"cell_angstrom": [10.5, 10.5, 29.0], "elements": "Si O O O O Si Si O O O Si O Si O O Si Si O Si Si O O O O O O O Si O O Si O O O O O O O Si O Si Si O O Si O Si O O O O Si O O O O Si O O O Si O O Si O O Si O O Si Si Si O O O O Hf O O Hf Hf O O O O O Hf O O O O O Hf O O O Hf O O O O O O Hf O O Hf Hf Hf O O O O O Hf O O Hf Hf Hf O O Hf O O Hf O O O O Hf Hf O O Hf O Hf O Hf Hf O Hf Hf O O O O Bi O O O O O Bi Bi O Zr O Zr O O Bi O Zr O Zr", "tags": "1111101001001000110101010100110100111100100110101001001000011110010110111121112112111211121211222122111121221212211111122222212121221122221222221111111111111111111111", "positions_angstrom": [[8.821, 4.674, 11.736], [7.05, 7.756, 11.937], [1.23, 8.928, 11.497], [8.675, 9.632, 12.426], [8.997, 5.974, 10.75], [1.683, 9.349, 5.754], [9.15, 6.905, 9.424], [3.358, 4.165, 8.35], [4.925, 0.256, 5.512], [8.829, 8.317, 10.162], [9.61, 0.079, 5.939], [5.833, 0.377, 7.979], [3.276, 2.038, 11.18], [0.012, 7.313, 8.631], [5.95, 8.423, 5.182], [5.747, 9.278, 8.248], [8.693, 2.473, 9.798], [1.987, 2.986, 11.183], [7.364, 8.308, 6.026], [9.046, 0.673, 12.138], [2.105, 6.207, 7.598], [7.176, 4.336, 16.474], [8.967, 1.576, 5.76], [10.374, 4.198, 11.93], [4.511, 8.769, 7.303], [5.701, 8.987, 9.852], [7.072, 8.589, 7.61], [4.584, 9.181, 5.709], [10.248, 2.931, 9.695], [2.752, 0.584, 11.728], [1.116, 0.447, 8.059], [4.336, 2.668, 12.212], [8.209, 4.13, 6.451], [3.106, 8.949, 5.031], [1.53, 8.387, 14.044], [2.063, 6.628, 12.147], [8.509, 1.109, 10.661], [5.825, 10.055, 12.416], [8.014, 2.541, 6.683], [8.266, 6.064, 8.351], [8.638, 8.154, 11.782], [0.682, 6.831, 7.226], [0.907, 7.991, 6.148], [0.179, 0.798, 12.047], [5.771, 8.728, 11.49], [1.533, 2.036, 8.044], [0.743, 3.807, 10.631], [8.243, 2.182, 8.254], [1.343, 5.031, 9.767], [2.145, 10.183, 7.066], [6.48, 2.259, 6.275], [1.311, 10.484, 11.208], [10.131, 0.107, 7.496], [10.202, 5.732, 6.57], [2.791, 4.19, 13.803], [7.892, 6.78, 5.857], [8.597, 5.654, 6.801], [3.987, 2.076, 7.084], [8.492, 9.428, 5.619], [9.916, 7.447, 12.608], [4.253, 4.065, 13.094], [3.552, 6.429, 9.885], [8.002, 3.619, 10.757], [5.31, 1.259, 6.716], [0.48, 10.253, 5.06], [3.711, 1.907, 9.635], [3.064, 2.584, 8.282], [1.194, 0.062, 9.61], [4.398, 7.927, 11.869], [2.675, 5.5, 8.917], [3.57, 6.587, 11.518], [1.033, 7.806, 12.636], [0.334, 9.22, 16.492], [1.823, 2.159, 15.46], [1.945, 9.25, 22.155], [7.107, 7.924, 20.07], [7.192, 9.335, 18.63], [0.22, 5.366, 20.309], [8.943, 9.25, 22.154], [3.643, 9.391, 18.519], [1.942, 6.731, 19.796], [3.695, 8.923, 23.968], [0.203, 7.862, 19.977], [1.832, 2.875, 18.305], [0.15, 0.131, 20.232], [1.94, 1.277, 21.954], [0.188, 4.074, 18.725], [7.206, 5.4, 20.273], [5.421, 5.303, 18.424], [5.444, 3.998, 22.154], [5.519, 8.022, 18.024], [8.945, 4.001, 22.157], [5.415, 6.724, 19.835], [1.941, 8.019, 18.147], [3.694, 1.23, 23.908], [0.193, 6.483, 23.918], [3.696, 10.362, 22.437], [10.148, 3.727, 15.804], [7.194, 6.481, 23.913], [1.945, 4.001, 22.152], [1.885, 5.314, 18.286], [7.221, 0.1, 20.271], [3.695, 0.122, 20.269], [5.463, 1.479, 19.791], [0.197, 3.672, 23.967], [3.716, 7.91, 19.933], [5.444, 7.777, 23.544], [0.193, 10.364, 22.438], [7.212, 4.159, 18.561], [7.193, 3.672, 23.969], [9.047, 2.769, 18.119], [0.193, 8.925, 23.967], [8.942, 1.278, 21.957], [0.131, 2.661, 20.154], [3.662, 4.063, 18.565], [5.53, 2.801, 18.102], [3.224, 6.423, 15.849], [8.949, 1.466, 19.833], [8.929, 6.783, 19.825], [8.943, 7.778, 23.544], [8.945, 6.529, 21.96], [3.695, 6.481, 23.916], [5.443, 2.526, 23.543], [5.442, 1.276, 21.957], [0.194, 1.231, 23.91], [1.922, 1.476, 19.825], [7.192, 8.923, 23.968], [1.959, 0.077, 18.368], [5.442, 6.524, 21.96], [3.738, 2.613, 19.975], [8.944, 2.526, 23.543], [1.943, 7.778, 23.547], [5.439, 0.032, 18.362], [8.989, 5.332, 18.383], [0.194, 5.116, 22.444], [5.445, 9.248, 22.152], [3.695, 5.115, 22.442], [7.195, 1.23, 23.914], [0.143, 9.314, 18.456], [7.195, 5.113, 22.442], [1.943, 6.529, 21.963], [1.944, 2.526, 23.54], [7.195, 10.364, 22.44], [3.694, 3.672, 23.967], [8.353, 1.352, 13.424], [8.841, 8.136, 18.268], [3.56, 9.161, 16.308], [2.848, 0.543, 14.775], [4.383, 5.317, 12.084], [3.642, 5.382, 20.274], [3.761, 3.824, 16.521], [6.596, 9.296, 15.308], [7.227, 2.639, 19.976], [8.91, 5.388, 15.25], [9.355, 1.704, 16.158], [8.266, 4.926, 13.212], [6.586, 0.318, 14.165], [7.262, 1.692, 15.781], [2.013, 4.306, 15.559], [0.645, 6.01, 15.553], [5.416, 4.03, 14.193], [5.091, 7.615, 15.894], [8.872, 0.15, 18.242], [5.665, 3.059, 15.925], [4.86, 1.294, 14.892], [1.63, 7.73, 15.961]]}, "structure_after_r2SCAN": {"cell_angstrom": [10.5, 10.5, 29.0], "elements": "Si O O O O Si Si O O O Si O Si O O Si Si O Si Si O O O O O O O Si O O Si O O O O O O O Si O Si Si O O Si O Si O O O O Si O O O O Si O O O Si O O Si O O Si O O Si Si Si O O O O Hf O O Hf Hf O O O O O Hf O O O O O Hf O O O Hf O O O O O O Hf O O Hf Hf Hf O O O O O Hf O O Hf Hf Hf O O Hf O O Hf O O O O Hf Hf O O Hf O Hf O Hf Hf O Hf Hf O O O O Bi O O O O O Bi Bi O Zr O Zr O O Bi O Zr O Zr", "tags": "1111101001001000110101010100110100111100100110101001001000011110010110111121112112111211121211222122111121221212211111122222212121221122221222221111111111111111111111", "positions_angstrom": [[8.83, 4.632, 11.708], [7.03, 7.656, 11.898], [1.219, 8.734, 11.189], [8.541, 9.6, 12.411], [9.087, 5.91, 10.712], [1.683, 9.349, 5.754], [9.16, 6.882, 9.417], [3.358, 4.165, 8.35], [4.925, 0.256, 5.512], [8.789, 8.285, 10.146], [9.61, 0.079, 5.939], [5.833, 0.377, 7.979], [3.228, 1.893, 11.108], [0.012, 7.313, 8.631], [5.95, 8.423, 5.182], [5.747, 9.278, 8.248], [8.702, 2.47, 9.784], [1.887, 2.762, 11.12], [7.364, 8.308, 6.026], [9.093, 0.594, 12.127], [2.105, 6.207, 7.598], [7.091, 4.289, 16.114], [8.967, 1.576, 5.76], [10.366, 4.103, 11.933], [4.511, 8.769, 7.303], [5.683, 8.975, 9.863], [7.072, 8.589, 7.61], [4.584, 9.181, 5.709], [10.224, 2.998, 9.623], [2.776, 0.404, 11.644], [1.116, 0.447, 8.059], [4.274, 2.539, 12.127], [8.209, 4.13, 6.451], [3.106, 8.949, 5.031], [1.62, 8.506, 13.72], [2.053, 6.527, 12.064], [8.621, 1.098, 10.659], [5.787, 9.898, 12.508], [8.014, 2.541, 6.683], [8.266, 6.064, 8.351], [8.596, 8.123, 11.755], [0.682, 6.831, 7.226], [0.907, 7.991, 6.148], [0.224, 0.535, 12.097], [5.746, 8.644, 11.488], [1.533, 2.036, 8.044], [0.743, 3.752, 10.626], [8.243, 2.182, 8.254], [1.416, 4.989, 9.839], [2.145, 10.183, 7.066], [6.48, 2.259, 6.275], [1.321, 10.317, 11.143], [10.131, 0.107, 7.496], [10.202, 5.732, 6.57], [2.709, 4.176, 13.528], [7.892, 6.78, 5.857], [8.597, 5.654, 6.801], [3.987, 2.076, 7.084], [8.492, 9.428, 5.619], [9.903, 7.462, 12.547], [4.171, 4.006, 12.873], [3.532, 6.538, 9.778], [7.982, 3.586, 10.749], [5.31, 1.259, 6.716], [0.48, 10.253, 5.06], [3.719, 1.84, 9.588], [3.064, 2.584, 8.282], [1.156, 0.092, 9.595], [4.396, 7.814, 11.885], [2.675, 5.5, 8.917], [3.544, 6.532, 11.408], [1.03, 7.737, 12.444], [0.19, 9.138, 16.024], [1.663, 2.114, 15.037], [1.794, 9.121, 21.659], [6.939, 7.831, 19.407], [7.057, 9.264, 17.859], [0.104, 5.244, 19.806], [8.793, 9.121, 21.657], [3.506, 9.279, 18.079], [1.779, 6.592, 19.312], [3.545, 8.795, 23.471], [0.049, 7.754, 19.514], [1.72, 2.781, 17.85], [0.0, 0.002, 19.749], [1.79, 1.148, 21.457], [0.041, 3.958, 18.22], [7.075, 5.319, 19.82], [5.285, 5.197, 17.981], [5.294, 3.869, 21.657], [5.262, 7.882, 17.508], [8.794, 3.873, 21.661], [5.273, 6.646, 19.345], [1.779, 7.934, 17.708], [3.543, 1.102, 23.412], [0.043, 6.354, 23.422], [3.545, 10.234, 21.941], [10.182, 3.811, 15.836], [7.044, 6.353, 23.417], [1.795, 3.873, 21.656], [1.743, 5.215, 17.732], [7.094, -0.024, 19.69], [3.546, -0.012, 19.796], [5.344, 1.332, 19.33], [0.046, 3.543, 23.47], [3.554, 7.786, 19.478], [5.293, 7.648, 23.047], [0.043, 10.236, 21.942], [7.09, 4.048, 18.192], [7.042, 3.543, 23.472], [8.838, 2.708, 17.751], [0.043, 8.796, 23.47], [8.791, 1.149, 21.46], [-0.003, 2.524, 19.653], [3.544, 3.937, 18.159], [5.416, 2.711, 17.718], [3.148, 6.332, 15.56], [8.784, 1.344, 19.366], [8.754, 6.735, 19.337], [8.793, 7.649, 23.048], [8.795, 6.4, 21.463], [3.545, 6.353, 23.419], [5.293, 2.397, 23.047], [5.291, 1.148, 21.461], [0.043, 1.103, 23.414], [1.78, 1.37, 19.344], [7.042, 8.794, 23.472], [1.829, -0.007, 17.87], [5.291, 6.396, 21.464], [3.602, 2.47, 19.532], [8.794, 2.398, 23.046], [1.793, 7.65, 23.051], [5.249, -0.067, 17.865], [8.844, 5.288, 17.912], [0.044, 4.988, 21.948], [5.295, 9.119, 21.655], [3.545, 4.986, 21.946], [7.044, 1.102, 23.418], [0.001, 9.22, 18.014], [7.044, 4.985, 21.945], [1.792, 6.4, 21.466], [1.794, 2.398, 23.043], [7.045, 10.236, 21.944], [3.544, 3.544, 23.471], [8.459, 1.31, 13.422], [8.752, 8.057, 17.744], [3.425, 9.062, 15.859], [2.796, 0.504, 14.458], [4.322, 5.174, 11.77], [3.458, 5.258, 19.791], [3.665, 3.712, 16.123], [6.833, 9.371, 15.648], [7.074, 2.534, 19.601], [8.855, 5.458, 15.176], [9.357, 1.664, 15.8], [8.247, 4.927, 13.161], [6.656, 0.186, 14.221], [7.226, 1.675, 15.571], [1.881, 4.249, 15.284], [0.602, 6.02, 15.0], [5.366, 4.066, 13.922], [4.871, 7.464, 15.44], [8.801, 0.104, 17.691], [5.58, 3.009, 15.595], [4.87, 1.179, 14.71], [1.526, 7.711, 15.589]]}, "run_times": ["melt and quench of 2 cells with the learned potential PET-MAD, 64 runs (166 atoms): 2,964 to 5,564 s each on 4 vCPUs (AMD EPYC).", "r²SCAN relaxation, 128 runs (166 atoms): 110 to 725 s each on 16 vCPUs (AMD EPYC, Intel Xeon).", "HSE06 single point, 4 runs (166 atoms): 494 to 808 s each on 16 vCPUs (AMD EPYC, Intel Xeon)."]}